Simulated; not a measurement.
{"formula": "SbAsTe3", "space_group": "C2/m", "property": "band gap's change with temperature", "method": {"name": "the non-adiabatic theory of Allen, Heine and Cardona, with r²SCAN's electrons and harmonic phonons from displaced atoms in a supercell", "program": "VASP 6.6.1, with our DFT code for the Born charges, the electronic permittivity and the expansion's effect on the gap; UPET 0.3.1 for the learned potentials; phonopy 4.13.0 to test the phonons; and our own scripts for the force constants, the longest polar waves, Fröhlich's estimate and the expansion", "known_error": "In our tests on tetrahedral group IV, III–V and II–VI semiconductors, 12 slopes near 300 K were typically 12% off measurement, mostly too gentle, and 15 zero-point shifts 40% off (most against the values in Miglio et al., arXiv:2011.12765), mostly too large in size, but other crystals may err far more: in LiH the method missed nearly all of the gap's measured fall from 0 to 300 K."}, "notes": ["The thermal expansion is by the quasi-harmonic approximation to first order, in the learned potential PET-OMAD, on a structure that the potential relaxed and DFT didn't. Its strains are put on the cell that is given, and DFT gives their effect on the gap.", "That expansion may be far off, as the learned potential that gives it has no dispersion, which layers, chains and molecules need.", "The phonons were calculated in one supercell, of 80 atoms and with one wave vector for its electrons, and interpolated to a mesh of 18×18×8, with a correction for longer polar waves.", "With Sb and Te, spin–orbit coupling can change an edge and its shift.", "Each shift, and each change of the cell, is from the static crystal, whose atoms are at rest. A band edge's shift is positive upward in energy. The edges' wave vectors are the ground state's, and a real or warm crystal may order its valleys otherwise. Excitons, spin–orbit coupling and the phonons' anharmonicity are left out.", "The vibrations are calculated without rVV10, in the cell that was relaxed with it.", "Fröhlich's binding, αħω, is what the field of the polar phonons alone would give a carrier at its band edge, and is only for comparison. Its mass is the square of the mean of √m over directions and over the edge's bands, a polar phonon's energy from the edge.", "A band edge's k is in the reciprocal vectors of the cell that is given.", "The remaining notes are on the crystal's structure and ground state.", "The ground state's two gaps alone don't show whether spin–orbit coupling has inverted the bands.", "Without spin–orbit coupling, a narrow gap in r²SCAN+rVV10 of a compound of Sb, Te, Hg or Tl can be too wide as well as too narrow.", "With spin–orbit coupling a gap in r²SCAN+rVV10 is usually too narrow, unless the bands are inverted, so it needn't be nearer the real one than the gap without."], "caution": "Some of these results are doubtful; see the notes after them.", "values": {"slope_at_300_K_meV_per_K": null, "zero_point_shift_meV": null, "shift_at_300_K_meV": null}, "structure": {"cell": {"a": 14.746, "b": 4.151, "c": 10.344, "beta": 96.66}, "sites": [["Sb", "4i", 0.1984, 0, 0.1413], ["As", "4i", 0.3795, 0, 0.5556], ["Te", "4i", 0.0323, 0, 0.3021], ["Te", "4i", 0.2201, 0, 0.6518], ["Te", "4i", 0.381, 0, 0.0456]], "relaxed_in": "r²SCAN+rVV10", "starting_structure": "a calculated one, made by putting other elements into a structure from the Materials Project or the Crystallography Open Database and relaxing it with the learned potential PET-OMat"}, "ground_state": {"method": "r²SCAN+rVV10", "program": "our DFT code", "energy_above_hull_meV_per_atom": 16, "band_gap_eV": 0.26, "band_gap_with_spin_orbit_eV": 0.15, "magnetic_order": "none"}, "notes_on_the_results": {"notes": ["No value is given.", "In r²SCAN a phonon branch is imaginary or nearly so between the wave vectors that were calculated.", "Either the crystal is close to a distortion or the interpolation fails, and harmonic averages can't be trusted.", "The run's numbers follow all the same, and may be far off.", "At a fixed lattice, zero-point motion moves the valence edge (at a point near k = (0.4, 0, −0.44)) by +4 meV and the conduction edge (at the zone-boundary point k = (1, 0, 0)) by −14, and so the gap by −17.", "At 300 K these are −3, −49 and −47 meV.", "For comparison, the long-range field of polar phonons alone would bind a hole by 3 meV (α = 0.22, with ⟨√m⟩² = 0.15 electron masses), and an electron by 5 meV (α = 0.34, with ⟨√m⟩² = 0.37 electron masses).", "That is Fröhlich's αħω, with ε∞ = 33.8, ε₀ = 100.0 and a mean polar phonon of 15 meV.", "The phonons' mean energy is 12 meV.", "The atoms' root mean square displacements along one axis at 0 and 300 K are, in pm: As 5.2 and 16.4; Sb 4.4 and 14.4; Te 4.4 and 14.3.", "The expansion changes the volume by +0.28% at 0 K and +1.65% at 300 K, by which temperature it has changed a by +0.60%, b by +0.28% and c by +0.70%.", "That would move the gap by +19 meV at 0 K and +84 meV at 300 K, with a slope of +0.221 meV/K.", "At a fixed lattice, the gap changes by −0.125 meV/K near 300 K.", "With that expansion, which is itself unsure, the gap's shifts at 0 and 300 K would be +1 and +37 meV, with a slope of +0.096 meV/K.", "None of these shifts is settled.", "Halving that mesh moves the shifts at 0 and 300 K by 12 and 14 meV, and the slope by 0.01 meV/K.", "The valence edge's shift was taken 0.04 Å⁻¹ from it, at the nearest point that the sums' meshes hold, which makes it less sure.", "The conduction edge's shift was taken 0.05 Å⁻¹ from it, at the nearest point that the sums' meshes hold, which makes it less sure.", "The gap is narrower than any on which the supercell's one wave vector has been tested, so that may screen the vibrations wrongly.", "Some phonons come out imaginary or next to zero from the interpolation, and the imaginary ones are left out.", "A second run, in a wider supercell, could outlast the 20 hours that a run is given here.", "In VASP's runs for the vibrations, the gap between the wave vectors of the ground state's edges is 0.27 eV before any shift.", "The modes that slide, turn and bend the chains are therefore rough, and so is the slope, which they feed.", "The remaining notes are on the crystal's structure and ground state.", "Another structure of this formula, one from Alexandria in space group Pnma, lies 6 meV per atom below the crystal."]}, "run_times": {"this_property": ["Our DFT code, r²SCAN single point (10 atoms, 120 k-points): 18 s on 4 vCPUs (AMD EPYC).", "Our DFT code, r²SCAN DFPT permittivity and Born charges with their ground state (10 atoms, 120 k-points, further k-points of its own for the field's response): 16 min on 4 vCPUs (AMD EPYC).", "The learned potential PET-OMAD, relaxation, and quasi-harmonic phonons in supercells (10-atom unit cell): 1.9 min on 4 vCPUs (AMD EPYC).", "Our DFT code, r²SCAN+rVV10 single point, 2 runs (10 atoms, 120 k-points): 15 to 22 s each on 4 vCPUs (AMD EPYC).", "Our DFT code, r²SCAN+rVV10 single point, 2 runs (10 atoms, 120 k-points): 8 s each on 16 vCPUs (AMD EPYC).", "Our DFT code, r²SCAN+rVV10 single point with band energies, 7 runs (10 atoms, 96 k-points): from 7 s (bands at 15 k-points) to 22 s (bands at 134 k-points) on 16 vCPUs (AMD EPYC), summing to 92 s.", "Our DFT code, r²SCAN+rVV10 single point with band energies, 2 runs (10 atoms, 96 k-points): 16 s (bands at 1 k-point) and 18 s (bands at 9 k-points) on 4 vCPUs (AMD EPYC)."]}}